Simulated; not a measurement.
{"formula": "C10H10N2O6", "space_group": "P2_1/c", "property": "electric field gradients and quadrupole couplings", "method": {"name": "r²SCAN+rVV10", "program": "dft", "known_error": "In our tests on 74 crystals, 83 quadrupole couplings of various elements lay typically 10% from the measured ones, and within 25% four times in five, though small ones can be far off."}, "notes": ["The gradients are for atoms at rest. Vzz is the tensor's principal value of largest size. A coupling is the size of eQVzz/h, for the isotope's tabulated quadrupole moment Q (Stone, IAEA, INDC(NDS)-0833, 2021). A site's number counts its element's sites in the structure's order.", "Our tests had no ²H, and no ¹⁴N in a molecule. Where water or a CH₃, NH₃ or NH₄ group turns, a measured coupling is an average, and can be far smaller."], "caution": "Some of these results are doubtful; see the notes after them.", "structure": {"cell": {"a": 11.871, "b": 6.274, "c": 6.59, "beta": 93.85}, "sites": [["C", "4e", 0.0208, 0.215, 0.0727], ["C", "4e", 0.0857, 0.6351, 0.4325], ["C", "4e", 0.1119, 0.0878, 0.009], ["C", "4e", 0.3815, 0.0184, 0.431], ["C", "4e", 0.44, 0.6928, 0.9515], ["H", "4e", 0.039, 0.1235, 0.6223], ["H", "4e", 0.245, 0.6699, 0.3899], ["H", "4e", 0.3099, 0.0152, 0.5269], ["H", "4e", 0.3451, 0.0333, 0.2745], ["H", "4e", 0.4171, 0.1508, 0.9649], ["O", "4e", 0.1702, 0.7458, 0.3688], ["O", "4e", 0.2105, 0.1487, 0.0109], ["O", "4e", 0.3844, 0.642, 0.407], ["N", "4e", 0.4521, 0.2006, 0.4843]], "relaxed_in": "r²SCAN+rVV10", "starting_structure": "a measured one from the Crystallography Open Database"}, "values": {"sites": {"C1": {"Vzz_1e21_V_per_m2": 1.0, "asymmetry": 0.55}, "C2": {"Vzz_1e21_V_per_m2": -3.79, "asymmetry": 0.56}, "C3": {"Vzz_1e21_V_per_m2": 4.14, "asymmetry": 0.3}, "C4": {"Vzz_1e21_V_per_m2": 3.14, "asymmetry": 0.34}, "C5": {"Vzz_1e21_V_per_m2": 3.63, "asymmetry": 0.41}, "H1": {"Vzz_1e21_V_per_m2": 2.92, "asymmetry": 0.06, "isotope": "2H", "quadrupole_coupling_size_MHz": 0.202, "highest_NQR_line_MHz": 0.154}, "H2": {"Vzz_1e21_V_per_m2": 2.48, "asymmetry": 0.1, "isotope": "2H", "quadrupole_coupling_size_MHz": 0.172, "highest_NQR_line_MHz": 0.133}, "H3": {"Vzz_1e21_V_per_m2": 2.64, "asymmetry": 0.09, "isotope": "2H", "quadrupole_coupling_size_MHz": 0.183, "highest_NQR_line_MHz": 0.141}, "H4": {"Vzz_1e21_V_per_m2": 2.58, "asymmetry": 0.09, "isotope": "2H", "quadrupole_coupling_size_MHz": 0.178, "highest_NQR_line_MHz": 0.138}, "H5": {"Vzz_1e21_V_per_m2": 2.94, "asymmetry": 0.17, "isotope": "2H", "quadrupole_coupling_size_MHz": 0.203, "highest_NQR_line_MHz": 0.161}, "O1": {"Vzz_1e21_V_per_m2": 13.1, "asymmetry": 0.27, "isotope": "17O", "quadrupole_coupling_size_MHz": 8.11, "highest_NQR_line_MHz": 2.4}, "O2": {"Vzz_1e21_V_per_m2": -17.5, "asymmetry": 0.19, "isotope": "17O", "quadrupole_coupling_size_MHz": 10.8, "highest_NQR_line_MHz": 3.23}, "O3": {"Vzz_1e21_V_per_m2": -12.1, "asymmetry": 0.81, "isotope": "17O", "quadrupole_coupling_size_MHz": 7.49, "highest_NQR_line_MHz": 2.04}, "N": {"Vzz_1e21_V_per_m2": -6.84, "asymmetry": 0.4, "Vzz_axis": "at 89° to the line to its nearest atom, an H", "isotope": "14N", "quadrupole_coupling_size_MHz": 3.38, "highest_NQR_line_MHz": 2.87}}}, "ground_state": {"method": "r²SCAN+rVV10", "program": "dft", "energy_above_hull_meV_per_atom": 226, "magnetic_order": "none"}, "notes_on_the_results": {"notes": ["By Löwdin's projections, N's p orbital along the axis of Vzz holds 1.57 electrons, and the two across it 1.24 each on average. These counts move charge from anions to cations, so they compare only between sites with like neighbours, and to about 0.03 electron. In our tests such counts followed large changes of a gradient, but not always those of about 10%.", "Where the asymmetry is near 1, Vzz's sign and axis say little.", "The remaining notes are on the crystal's structure and ground state.", "Another structure of this formula, a measured one (COD 2223524) in space group P2_1/c too, made of separate C₅H₅O₃N molecules, lies 43 meV per atom below the crystal.", "In our tests on crystals of molecules, so narrow a gap in r²SCAN+rVV10 was typically 25 to 40% narrower than HSE06's, which may itself be too narrow."]}, "run_times": {"this_property": ["r²SCAN+rVV10 single point with electric field gradients (56 atoms, 90 k-points): 29 s on 16 vCPUs (Intel Xeon).", "r²SCAN+rVV10 single point (56 atoms, 90 k-points): 46 s on 16 vCPUs (Intel Xeon).", "Together these used 20 vCPU-minutes."]}}